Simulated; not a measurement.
{"formula": "AgZrF6", "space_group": "P-1", "property": "Bader charges", "method": {"name": "r²SCAN, with Bader's analysis of the density", "program": "our DFT code", "known_error": "In our tests on over 100 crystals, our DFT code's and VASP's mean charges of an element differed by 0.01 e in the median, and by about 0.3 e at most, in perchlorates, where our DFT code's match a calculation with all the electrons."}, "notes": ["A Bader charge is not an oxidation state: in a salt it's usually smaller, and in an alloy it also counts how the atoms share the space.", "Our own script averages the atoms' charges, and gives any maximum of the density on a bond between two like atoms of a non-metal or metalloid to those atoms.", "The remaining notes are on the crystal's structure and ground state.", "r²SCAN can choose the wrong magnetic order, or give one to a crystal that really has none."], "caution": "The crystal's structure or ground state is in some doubt; see the notes after the results.", "structure": {"cell": {"a": 5.294, "b": 5.248, "c": 5.757, "alpha": 64.97, "beta": 88.95, "gamma": 61.38}, "sites": [["Ag", "1a", 0, 0, 0], ["Zr", "1f", 0.5, 0, 0.5], ["F", "2i", 0.139, 0.1198, 0.2611], ["F", "2i", 0.2415, 0.1522, 0.7366], ["F", "2i", 0.4237, 0.4489, 0.2774]], "relaxed_in": "r²SCAN", "starting_structure": "a calculated one from the Alexandria database"}, "values": {"mean_charges_e": {"Ag": 1.37, "Zr": 2.89, "F": -0.71}, "mean_basin_volumes_Å3": {"Ag": 15.3, "Zr": 9.9, "F": 16.2}}, "ground_state": {"method": "r²SCAN", "program": "our DFT code", "energy_above_hull_meV_per_atom": 70, "magnetic_order": "antiferromagnetic"}, "notes_on_the_results": {"notes": ["The remaining notes are on the crystal's structure and ground state.", "Learned potentials relaxed some other structures of this formula and put them higher, and DFT didn't calculate them, so one may still be lower.", "Without a U, the gap in r²SCAN of a compound with moments on an open d shell can be several times too narrow."]}, "run_times": {"this_property": ["Our DFT code, r²SCAN single point with Bader charges (16 atoms, 168 k-points, spin-polarised): 23 s on 16 vCPUs (AMD EPYC)."]}}